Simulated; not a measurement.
{"formula": "Sc3Mn2Co7", "space_group": "R-3m", "property": "magnetic ground state among collinear orders", "method": {"name": "r²SCAN", "program": "dft", "known_error": "On metals of V to Ni other than oxides and halides in our tests, it told rightly whether a magnet has a net moment or is an antiferromagnet in 82 of 96, made strong magnets' net moments 14% too large on average, and gave moments to 13 of 22 that have no magnetic order. Its competing phases and elements may have used any of our builds. Put on one zero, their energies agreed within 0.13 meV per atom in nine of ten, but about one magnetic run in fifty ended in another state."}, "notes": ["The moments are spins alone, and a site's is that within a sphere whose radius is about 0.4 of its atom's shortest bond.", "A label such as Sc1 counts that element's sites, in the structure's order.", "Moments that are too large can reverse the polarisation's sign, as they do in iron.", "r²SCAN puts the magnetic metals Cr, Fe and Co too low in energy beside many of their compounds, so one that has been made can seem unstable, most of all where that element is among its competing phases.", "In our tests r²SCAN made most magnetic metals' net moments too large, a few by over half. A weak moment can be several times too large, and even a large one may not be real."], "caution": "Some of these results are doubtful; see the notes after them.", "structure": {"cell": {"a": 4.946, "c": 23.476}, "sites": [["Sc", "3a", 0, 0, 0], ["Sc", "6c", 0, 0, 0.1415], ["Mn", "6c", 0, 0, 0.3339], ["Co", "3b", 0, 0, 0.5], ["Co", "18h", 0.1646, 0.8354, 0.2472]], "relaxed_in": "r²SCAN", "starting_structure": "a calculated one from the Alexandria database"}, "values": {"magnetic_order": "ferromagnetic", "kind_of_order_is_decided_in_this_method": true, "net_moment_μB_per_formula_unit": 15.47, "magnetisation_T": 1.09, "site_moments_μB": {"Sc1": -0.37, "Sc2": -0.4, "Mn": 3.29, "Co1": 1.79, "Co2": 1.67}, "spin_polarisation_at_fermi_level_percent": -58, "list_of_orders": [{"order": "parallel spins", "energy_meV_per_magnetic_atom": 0}, {"order": "spins opposed in none of the Co1–Co2 pairs at 2.38 Å, none of the Co2–Co2 pairs at 2.44 Å, half of the Co2–Mn pairs at 2.48 Å and all of the Co1–Mn pairs at 3.90 Å", "energy_meV_per_magnetic_atom": 74}, {"order": "spins opposed in none of the Co1–Co2 pairs at 2.38 Å, none of the Co2–Co2 pairs at 2.44 Å, half of the Co2–Mn pairs at 2.48 Å and none of the Co1–Mn pairs at 3.90 Å", "energy_meV_per_magnetic_atom": 86}, {"order": "Co opposed to Mn (spins opposed in none of the Co1–Co2 pairs at 2.38 Å, none of the Co2–Co2 pairs at 2.44 Å, all of the Co2–Mn pairs at 2.48 Å and all of the Co1–Mn pairs at 3.90 Å)", "energy_meV_per_magnetic_atom": 171}]}, "ground_state": {"method": "r²SCAN", "program": "dft", "energy_above_hull_meV_per_atom": 47}, "notes_on_the_results": {"notes": ["By their coarse meshes of k-points, the list's energies can be several meV off.", "The polarisation is averaged over about 0.1 eV, and is negative since it favours the minority spin.", "The opposed moments on Sc are too small to count in the order's name, and over 0.5 μB they would make it ferrimagnetic.", "This is the lowest state found from 12 collinear starts. The list's distances and energies, per Mn or Co atom, are from rougher runs with fewer k-points, on the structure relaxed from parallel spins. With the two compared states relaxed and with the full k-points, the best other state lies 65 meV per Mn or Co atom higher. The list leaves out further states, from +115 up."]}}